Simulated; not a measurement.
{"step": "Ir(CO)4* → Ir(CO)3* + CO*", "face": "Ir(111)", "about": "Part of a network of reactions for the thermal atomic layer deposition of Ir on itself. The slab was cut from the crystal at rev-vdW-DF2's lattice (a = 3.859 Å), and is 11.1 Å thick, with its lowest 67% of atoms held. In rev-vdW-DF2's tests of this slab with Cl, CO and an adatom, a finer k-mesh than the energies' moved an energy of adsorption by up to 0.02 eV (1.0%), a wider cell (where the site was the same) by 0.05 eV (2.3%), and more held layers by 0.06 eV (2.9%), where the percentages are of those energies' mean size.", "method": "Plane-wave PAW DFT in our DFT code. rev-vdW-DF2 made the structures and vibrations, from starts that learned potentials proposed, and r²SCAN+rVV10, optB88-vdW and RPBE are single points on those structures. optB88-vdW is close kin to rev-vdW-DF2, so their agreement shows little, and RPBE has no dispersion, so it binds large fragments too weakly. A star marks what is adsorbed. Each fragment is alone in its cell on a clean face, where a film that grows is crowded and rough. Energies are electronic, with no zero-point energy unless they say so. The slab is Ir96, with its lowest 64 atoms held, in a cell of 1.03 nm² by 30 Å, with a dipole correction. Its k-mesh is 2×2 shifted for structures and 3×3 shifted for energies, which are extrapolated from a Gaussian smearing of 0.2 eV. Each energy had a search for lower electronic states. rev-vdW-DF2's also tested for a magnet, and the other methods have spin only where it found one. Wavenumbers are with the slab held still, so by the reduced mass the stretch of a bond to one of its atoms is too low, by up to about half where that atom is much the lighter. Reactants and products are each at their lowest found, and apart, from runs that aren't among those timed here. Atoms count as bonded within 1.22 times the sum of their covalent radii plus 0.1 Å, and hollows of different stacking aren't told apart.", "search": "The learned potential PET-MAD began 18 scans and 40 guesses with the bonds half made, and refined the lowest, which it also tried at 24 other places. Another learned potential climbed from 32 copies of the lowest tops. DFT tried 2 of the lowest paths, and a lower one may exist. Moves between sites and conformers are taken to be faster than the step. One calculator jumped between all these structures, which is the likely cause of any warning on its trajectory's energy.", "known_errors": ["Against 15 barriers of small molecules on Ru, Rh, Ir and NiAl, derived from measurements (three are those of functionals that match molecular beams, one of them RPBE), the mean absolute error was 0.41 eV (46% of the mean size) in rev-vdW-DF2, 0.50 (55%) in r²SCAN+rVV10, 0.35 (39%) in optB88-vdW and 0.16 (18%) in RPBE. On average rev-vdW-DF2 put the 7 from the gas 0.56 eV (77%) too low, the 5 splittings on the surface 0.29 eV (31%) too low and the 3 recombinations 0.28 eV (22%) too high. In rev-vdW-DF2, 29 differences between them of over 0.2 eV (0.87 on average) were 58% off, and 86% had the right sign. So rev-vdW-DF2 missed our pass mark (0.2 eV and 25%, with differences under 50% off and 85% right in sign). RPBE met it. Trends between faces are barely tested. No measured case had a halogen, a precursor or a large ligand, or was on Mo or a silicide.", "In all 26 whole reactions that were checked against tabulated enthalpies (of metal halides, carbonyls and RuO₄), all four methods put the way from the gaseous precursor to the film too far uphill, by a mean 1.6 to 1.9 eV a molecule (47% to 57% of the mean size). Their spread doesn't show this error, and how it's shared among the steps is unknown.", "A random 162 steps were searched again on PET-MAD alone, about three times as hard and from another seed. In rev-vdW-DF2 its top was over 0.1 eV lower (about 14% of a typical barrier) in 24, and that much higher in 11. Only 10 of the lower ones were converged saddles that lead to the products, and those were at most 0.5 eV lower.", "As a test of the program alone, VASP made r²SCAN+rVV10 single points on the same structures for 1099 steps of smaller fragments without spin. Its barriers differed from our DFT code's by a mean 0.004 eV (0.6% of their mean size), and by at most 0.03."], "outcome": "The top is a saddle that was converged on DFT's forces, with a negative curvature along its mode. DFT relaxations from its two sides gave the structures before and after it. Those could stop at 0.05 eV/Å, so either may be a shelf and no true minimum.", "top_above_the_reactants_eV": {"rev-vdW-DF2": 0.08, "r²SCAN+rVV10": 0.1, "optB88-vdW": 0.06, "RPBE": 0.01, "range": "0.09 eV, of values near zero (0.04 eV without RPBE)"}, "reaction_energy_eV": {"rev-vdW-DF2": -0.65, "r²SCAN+rVV10": -0.66, "optB88-vdW": -0.77, "RPBE": -1.1, "range": "0.45 eV, 57% of their mean size (0.12 eV without RPBE)", "signs": "agree"}, "rates": {"about": "By transition-state theory, at kT/h over the highest in free energy of the top and the two sides, with no tunnelling, diffusion or count of equivalent paths. Where two fragments meet, a constant is per site, and is to be multiplied by both coverages. The adsorbate's atoms vibrate harmonically on a rigid slab, with imaginary modes and those under 50 cm⁻¹ raised to that, which understates the entropy of what is loosely bound.", "°C": [200, 300, 400], "forward": {"rev-vdW-DF2_zero_point_change_to_the_top_eV": -0.02, "rev-vdW-DF2_prefactor_over_the_top_at_300_°C_per_s": "9.2e+12", "log10_rate_constant_per_s": {"rev-vdW-DF2": [12.2, 12.4, 12.5], "r²SCAN+rVV10": [12.1, 12.3, 12.4], "optB88-vdW": [12.4, 12.6, 12.7], "RPBE": [13.0, 13.0, 13.0], "range": [0.9, 0.7, 0.6], "range_without_RPBE": [0.3, 0.3, 0.3]}}, "backward": {"rev-vdW-DF2_zero_point_change_to_the_top_eV": -0.04, "rev-vdW-DF2_prefactor_over_the_top_at_300_°C_per_s": "3.7e+11", "log10_rate_constant_per_s": {"rev-vdW-DF2": [4.2, 5.5, 6.4], "r²SCAN+rVV10": [4.0, 5.3, 6.2], "optB88-vdW": [3.2, 4.6, 5.7], "RPBE": [0.2, 2.2, 3.6], "range": [4.0, 3.3, 2.8], "range_without_RPBE": [1.0, 0.9, 0.7]}}}, "in_rev-vdW-DF2": {"apart": {"Ir(CO)4*": "Ir to 3 Ir; C to 1 Ir (×2); C to 3 Ir", "Ir(CO)3*": "Ir to 3 Ir; C to 1 Ir", "CO*": "C to 1 Ir"}, "along_the_path": {"before": {"eV_against_the_top_on_the_structures_mesh": -0.09, "parting_Ir1–O5_Å": 2.33, "bonded": "Ir to 3 Ir; C to 1 Ir (×2); C to 3 Ir"}, "top": {"eV_against_the_top_on_the_structures_mesh": 0.0, "parting_Ir1–O5_Å": 2.77, "bonded": "Ir to 3 Ir; C to 1 Ir (×2); C to 3 Ir"}, "after": {"eV_against_the_top_on_the_structures_mesh": -0.17, "parting_Ir1–O5_Å": 3.69, "bonded": "Ir to 3 Ir; C to 1 Ir (×2); C to 2 Ir"}}, "at_the_top": {"bonds_to_the_slab_Å": {"Ir1–Ir(s)": [2.68, 2.77, 2.84], "C2–Ir(s)": [2.04], "C4–Ir(s)": [2.01, 2.06, 2.43], "C8–Ir(s)": [2.03]}, "own_bonds_Å": {"Ir1–C2": 1.97, "C2–O3": 1.19, "C4–O5": 1.2, "Ir1–C6": 1.88, "C6–O7": 1.15, "Ir1–C8": 2.03, "C8–O9": 1.18}, "bader_charge_e": -0.45, "bader_charges_e": {"Ir1": 0.48, "C2": 0.83, "O3": -1.07, "C4": 0.69, "O5": -1.06, "C6": 0.97, "O7": -1.07, "C8": 0.84, "O9": -1.06}, "work_function_eV": {"clean": 5.75, "with_it": 6.23}, "d_band_centre_of_the_bonded_atoms_when_clean_eV": -2.13, "largest_move_of_a_slab_atom_Å": 0.2, "wavenumbers_cm-1": "109i 45 53 60 63 69 78 122 190 230 231 262 359 381 400 411 420 433 439 472 483 495 554 1645 1769 1802 2023", "structure_Å": "Ir1 0.00 0.00 2.34; C2 -0.48 1.90 2.14; O3 -0.79 2.78 2.87; C4 1.12 -2.71 1.47; O5 1.06 -2.54 2.66; C6 0.39 -0.07 4.18; O7 0.66 -0.10 5.30; C8 -1.86 -0.79 2.21; O9 -2.67 -1.09 3.02; Ir(s) -1.69 -0.79 0.19; Ir(s) 1.14 -0.76 0.03; Ir(s) -0.27 1.65 0.13; Ir(s) -0.29 -3.19 0.06; Ir(s) 2.51 -3.17 0.08"}}, "notes_on_the_results": {"doubts": ["Ir(CO)4* has a ligand that touches its Ir only by another atom than the usual C, which is 2.77 Å away."]}, "run_times": ["a search for a fragment's poses with the learned potential PET-MAD (105 atoms): 1,094 s on 16 vCPUs (AMD EPYC).", "a search for a step's saddles with the learned potential PET-MAD (105 atoms): 1,113 s on 16 vCPUs (AMD EPYC).", "rev-vdW-DF2 search for a saddle and its ends in our DFT code, with the learned potential PET-MAD choosing the steps (105 atoms): 1,155 s on 16 vCPUs (AMD EPYC).", "rev-vdW-DF2 relaxation of a slab in our DFT code (96 atoms): 58 s on 16 vCPUs (AMD EPYC).", "rev-vdW-DF2 single point on a slab in our DFT code, with a search for lower electronic states, 3 runs (96 to 105 atoms): 37 to 851 s each on 16 vCPUs (AMD EPYC).", "r²SCAN+rVV10 single point on a slab in our DFT code, with a search for lower electronic states, 2 runs (96 to 105 atoms): 276 to 460 s each on 16 vCPUs (AMD EPYC).", "optB88-vdW single point on a slab in our DFT code, with a search for lower electronic states, 2 runs (96 to 105 atoms): 70 to 119 s each on 16 vCPUs (AMD EPYC).", "RPBE single point on a slab in our DFT code, with a search for lower electronic states, 2 runs (96 to 105 atoms): 52 to 113 s each on 16 vCPUs (AMD EPYC).", "searches for saddles and their ends with a learned potential, and not DFT (105 atoms): 25 s on one shared H100.", "rev-vdW-DF2 force constants of an adsorbate by finite differences in our DFT code, 2 runs (105 atoms): 1,133 to 1,148 s each on 16 vCPUs (AMD EPYC)."]}